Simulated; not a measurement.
{"formula": "Rh3Al4", "space_group": "R-3m", "property": "Bader charges", "method": {"name": "r²SCAN, with Bader's analysis of the density", "program": "our DFT code", "known_error": "In our tests on over 100 crystals, our DFT code's and VASP's mean charges of an element differed by 0.01 e in the median, and by about 0.3 e at most, in perchlorates, where our DFT code's match a calculation with all the electrons."}, "notes": ["Sites are numbered by element in the order of the structure's list, and are given only where an element's atoms differ by 0.05 e or more.", "A Bader charge is not an oxidation state: in a salt it's usually smaller, and in an alloy it also counts how the atoms share the space.", "Our own script averages the atoms' charges, and gives any maximum of the density on a bond between two like atoms of a non-metal or metalloid to those atoms.", "Electrons between the atoms, as in an electride, count as an atom's unless the density has a maximum there."], "structure": {"cell": {"a": 4.187, "c": 20.204}, "sites": [["Rh", "3a", 0, 0, 0], ["Rh", "6c", 0, 0, 0.2527], ["Al", "6c", 0, 0, 0.1291], ["Al", "6c", 0, 0, 0.3815]], "relaxed_in": "r²SCAN", "starting_structure": "a calculated one from the Alexandria database"}, "values": {"mean_charges_e": {"Rh": -2.57, "Al": 1.93}, "charges_of_unlike_sites_e": {"Rh1": -1.8, "Rh2": -2.96, "Al1": 1.88, "Al2": 1.98}, "mean_basin_volumes_Å3": {"Rh": 25.5, "Al": 6.5}}, "ground_state": {"method": "r²SCAN", "program": "our DFT code", "energy_above_hull_meV_per_atom": 64, "magnetic_order": "none"}, "run_times": {"this_property": ["Our DFT code, r²SCAN single point with Bader charges (7 atoms, 864 k-points): 26 s on 4 vCPUs (Intel Xeon)."]}}